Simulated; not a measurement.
{"formula": "CuMgTi(PO4)3", "space_group": "R3c", "property": "altermagnetism and spin splitting", "method": {"name": "r²SCAN", "program": "dft", "known_error": "Its classing of a given order agreed with a second analysis for all 137 antiferromagnets in our tests, and r²SCAN overstated the largest splitting by 40% in the one metal that we set against photoemission (Yang et al., arXiv:2405.12575)."}, "notes": ["In the calculated order, spins are opposed in all of the Cu–Cu pairs at 5.97 Å and in none at 8.37 Å. The real crystal's pattern can be another.", "The remaining notes are on the crystal's structure and ground state.", "r²SCAN can choose the wrong magnetic order, or give one to a crystal that really has none."], "caution": "The crystal's structure or ground state is in some doubt; see the notes after the results.", "values": {"is_altermagnet": true, "largest_spin_moment_within_a_sphere_μB": 1.08, "wave_type": "g", "mean_splitting_in_the_top_1_eV_of_filled_states_eV": 0.009, "mean_splitting_in_the_bottom_1_eV_of_empty_states_eV": 0.003, "largest_splitting_in_those_filled_states_eV": 0.056, "is_clearly_below_other_sorts_of_order": true, "best_other_order_less_best_altermagnet_meV_per_magnetic_atom": 12}, "structure": {"cell": {"a": 8.506, "c": 20.33}, "sites": [["Cu", "6a", 0, 0, 0.0016], ["Mg", "6a", 0, 0, 0.1414], ["Ti", "6a", 0, 0, 0.2873], ["P", "18b", -0.0014, 0.2933, 0.3953], ["O", "18b", 0.003, 0.2004, 0.4578], ["O", "18b", 0.0175, 0.1816, 0.0687], ["O", "18b", 0.148, 0.4754, 0.0004], ["O", "18b", 0.1693, 0.4829, 0.3854]], "relaxed_in": "r²SCAN", "starting_structure": "a calculated one from the Materials Project"}, "ground_state": {"method": "r²SCAN", "program": "dft", "energy_above_hull_meV_per_atom": 53, "magnetic_order": "antiferromagnetic"}, "notes_on_the_results": {"notes": ["It is an altermagnet, of g-wave type. No translation or inversion takes one spin's atoms to the other's, but a glide reflection does. So the two spins' bands are split, with a sign that changes across four surfaces through Γ. Of the orders that were searched, the best that isn't an altermagnet lies 12 meV per Cu higher. That compares the best order of each sort on the structure and k-points of the search's rougher runs, and so leaves out what each gains by relaxing. An order that alternates from cell to cell is no altermagnet. For each of the 3 distinct ways to double the cell, the one that is most like this order was also run, with no atom moved from this order's own relaxed structure. The lowest of those, which alternates across the (012) planes, lies 18 meV per Cu higher. The energy that is given for the best other order counts the lowest of the doubled cells too.", "The splittings leave out spin–orbit coupling, and are between each band and the same band of the other spin at its k-point. A mean splitting is over a mesh of 251 k-points that is skewed to keep off the planes where symmetry allows no splitting. The largest splitting found in the top 1 eV of the filled states is 0.056 eV, between −0.69 and −0.63 eV from the valence top, at a point near k = (0.24, 0.25, 0.96). Bands are paired in order of energy, which understates a splitting where they cross. Here k is in the reciprocal axes of the conventional cell.", "The remaining notes are on the crystal's structure and ground state.", "Without a U, the gap in r²SCAN of a compound with moments on an open d shell can be several times too narrow."]}, "run_times": {"this_property": ["r²SCAN single point with band energies (36 atoms, 98 k-points, bands at 125 k-points, spin-polarised): 1.9 min on 16 vCPUs (AMD EPYC).", "r²SCAN single point, 4 runs (spin-polarised): from 25 s (36 atoms, 4×4×4 k-mesh) to 84 s (72 atoms, 32 k-points) on 16 vCPUs (AMD EPYC), summing to 3.4 min.", "Together these used 86 vCPU-minutes."]}}